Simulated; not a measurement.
{"formula": "CsU(PO4)2", "space_group": "C2/m", "property": "relaxed structure and formation energy", "method": {"name": "r²SCAN+U (U = 1 eV on uranium)", "program": "dft", "known_error": "On oxides and halides of Ce and uranium in our tests, it missed measured formation enthalpies by 0.04 eV per atom on average."}, "notes": ["The values with spin–orbit coupling rest on a further run, with no atom moved and the spins started along c. All the others leave it out.", "The hull is built from a list of measured and predicted phases of these elements, in the same method. Most of those were relaxed by a learned potential and then loosely by DFT, which in a few left the potential's cell as it was.", "The energies of the metals with a U, and of O₂, F₂ and Cl₂, each have a shift that is fitted to measured formation enthalpies.", "A label such as O1 counts that element's sites, in the structure's order.", "The moments on uranium are the spins alone, without the orbital moment, which opposes the spin and is usually as large or larger. The real moments on uranium, and their order, may be quite different, or they may vanish.", "Uranium has no stable isotope, so this crystal is radioactive.", "The formation energy isn't corrected for spin–orbit coupling.", "In our tests on UO₂, CeO₂ and CeF₃, the gap in r²SCAN+U was about 1 to 3 eV too narrow (against the measured gaps in Chen and Kaltsoyannis, J. Phys. Chem. C 126, 11426, 2022; Lukens et al., Chemical Science, 2023; and Itoh et al., Journal of Luminescence, 2009).", "With spin–orbit coupling a gap in r²SCAN+U is usually too narrow, so it needn't be nearer the real one than the gap without.", "r²SCAN+U can choose the wrong magnetic order, or give one to a crystal that really has none."], "caution": "Some of these results are doubtful; see the notes after them.", "values": {"formation_energy_eV_per_atom": -2.846, "energy_above_hull_meV_per_atom": 0, "band_gap_eV": 2.66, "gap_is_direct": true, "least_direct_gap_eV": 2.66, "density_g_per_cm3": 4.18, "volume_Å3_per_atom": 18.56, "magnetic_order": "ferromagnetic", "kind_of_order_is_decided_in_this_method": false, "net_moment_μB_per_formula_unit": 1.0, "band_gap_with_spin_orbit_eV": 2.38, "dimensions_of_bonding": 3, "is_polar": false, "nearest_neighbours_Å": {"P–O": 1.48, "U–O": 2.13, "Cs–O": 3.21}, "neighbours": {"Cs": "10 O (2 at 3.21, 4 at 3.38 and 4 at 3.40 Å)", "U": "6 O (2 at 2.13 and 4 at 2.16 Å) [UO₆ octahedron]", "P": "4 O (1 at 1.48, 2 at 1.56 and 1 at 1.57 Å)", "O1": "1 P at 1.57 Å and 1 U at 2.13 Å", "O2": "1 P at 1.48 Å and 3 Cs (1 at 3.21 and 2 at 3.40 Å)", "O3": "1 P at 1.56 Å, 1 U at 2.16 Å and 1 Cs at 3.38 Å"}, "lowest_mixture_of_other_formulas": [{"formula": "Cs2UO2(P2O7)", "space_group": "Pmmn", "share_of_atoms": 0.583, "formation_energy_eV_per_atom": -2.803, "structure_is_from": "the Materials Project"}, {"formula": "UP2O7", "space_group": "Pna2_1", "share_of_atoms": 0.417, "formation_energy_eV_per_atom": -2.893, "structure_is_from": "the Materials Project"}], "energy_above_that_mixture_meV_per_atom": -6}, "structure": {"cell": {"a": 9.048, "b": 5.509, "c": 8.952, "beta": 93.5}, "sites": [["Cs", "2a", 0, 0, 0], ["U", "2c", 0, 0, 0.5], ["P", "4i", 0.3596, 0, 0.703], ["O", "4i", 0.2245, 0, 0.5851], ["O", "4i", 0.319, 0, 0.8605], ["O", "8j", 0.0464, 0.2735, 0.337]], "relaxed_in": "r²SCAN+U (U = 1 eV on uranium)", "before_relaxation": {"source": "a calculated one from the Open Quantum Materials Database", "space_group": "C2/m", "cell": {"a": 9.447, "b": 5.467, "c": 8.422, "beta": 90.16}, "sites": [["Cs", "2a", 0, 0, 0], ["U", "2c", 0, 0, 0.5], ["P", "4i", 0.3357, 0, 0.7284], ["O", "4i", 0.1861, 0, 0.6472], ["O", "4i", 0.3307, 0, 0.9046], ["O", "8j", 0.0861, 0.2724, 0.3429]]}}, "notes_on_the_results": {"notes": ["DFT reaches this structure both by itself and after a learned potential has taken the relaxation's first steps. No distortion of lower symmetry was looked for, except any that an order of spins or orbitals brings, so the crystal may be unstable against one.", "Another state ties with parallel spins, which are shown by convention.", "The lowest orders that were compared lie within 1 meV per magnetic atom of each other, so in this method the crystal would order only below about 10 K, if at all, unless other pairs of spins couple more strongly.", "The crystal's relaxation moved far from the starting structure.", "Through its 6 O, U shares corners with 6 P. Through its 4 O, P shares corners with 3 U. That count leaves out Cs.", "The formation energy is relative to bcc Cs, uranium's fitted energy, black P (measured enthalpies usually start from red P or else from white P, which lies higher) and O₂'s fitted energy.", "Another structure of this formula, one from OQMD in space group P-3m1, lies 4 meV per atom above the crystal, which counts as a tie, and its volume is about 2% larger.", "The magnetic order is undecided, since the lowest states are too close to rank with confidence.", "The gap depends on the order: in r²SCAN+U and on the same k-points, another state, with opposed spins and no net moment, has a gap that is 0.07 eV wider.", "Occupations of the f shells' natural orbitals, out of 1 for each spin, with U = 1 eV on uranium: U, majority 0.99, 0.22, 0.19 × 2, 0.09 × 2, 0.06 and minority 0.17, 0.15 × 2, 0.09 × 2, 0.06, 0.00. These 5f orbitals are found without spin–orbit coupling, which would mix them, so the real states are combinations of them.", "The electrons with a U may settle in several states, and this is the lowest that a search found in this cell.", "The band gap is direct, at the zone-boundary point k = (0.5, 0.5, −0.5). Both edges of the gap belong to the majority spin. The valence bands are as high at Γ, to within 0.01 eV. Here k is in the reciprocal axes of the conventional cell."]}, "run_times": {"relaxation_and_ground_state": ["The learned potential PET-OMat, first guess at the structure, which DFT may not use (12 atoms): 9 s on 4 vCPUs (AMD EPYC).", "r²SCAN+U single point, 11 runs (12 atoms): from 15 s (50 k-points, spin-polarised) to 27 s (64 k-points, spin-polarised, light settings) on 4 vCPUs (AMD EPYC), summing to 4.0 min.", "r²SCAN+U single point, 8 runs (spin-polarised): from 10 s (24 atoms, 25 k-points, light settings) to 87 s (24 atoms, 96 k-points) on 16 vCPUs (AMD EPYC), summing to 3.6 min.", "r²SCAN+U search for the lowest filling of the orbitals, 3 runs (12 atoms, spin-polarised, light settings): from 11 s (16 k-points) to 49 s (18 k-points) on 4 vCPUs (AMD EPYC), summing to 1.8 min.", "r²SCAN+U relaxation, 3 runs (12 atoms, spin-polarised): from 28 s (30 k-points, 6 steps) to 3.9 min (50 k-points, 29 steps) on 16 vCPUs, summing to 7.1 min.", "r²SCAN+U single point with band energies, 2 runs (12 atoms, 192 k-points, spin-polarised): 24 s (bands at 21 k-points) and 33 s (bands at 78 k-points) on 16 vCPUs (AMD EPYC).", "r²SCAN+U single point with band energies (12 atoms, 30 k-points, bands at 15 k-points, spin-polarised): 30 s on 4 vCPUs (AMD EPYC).", "r²SCAN+U+SOC single point with band energies, 2 runs (12 atoms, 30 k-points): 28 s (bands at 15 k-points) and 2.5 min (with a search for the band edges over many further k-points) on 16 vCPUs (AMD EPYC).", "Together these used 4.3 vCPU-hours."]}}